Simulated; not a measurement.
{"material": "amorphous SiO₂/largely crystalline HfO₂ with an oxide layer of 75% Cs and 25% Ga", "family": "dipole layers between amorphous silica and largely crystalline hafnia", "design": {"dopant": "Ga", "codopant": "Cs", "share": 75}, "added_cations_1e14_per_cm2": {"Cs": 5.44, "Ga": 1.81}, "method": "Learned potentials made this structure. NEP89 quenched the two films, and PET-MAD relaxed them, and then, with every mass set to 25 u, melted the middle of the stack at 5000 K, held it at 3200 K for 4.5 ps, cooled it to 1400 K in 9 ps and then to 100 K, and relaxed it. r²SCAN at 500 eV (PAW, Γ point, dipole correction) then relaxed it for up to 12 steps, towards 0.12 eV/Å. Atoms tagged 0 stayed where the potentials put them, and those tagged 2 moved as one body. The undoped stacks' and crystalline oxides' values were calculated beforehand in the DFT code, with the same PAW files. A threshold shift is the vacuum step of a blank, which is the same stack with a layer of HfO₂, less this stack's.", "check_against_measurements": "This method missed its check: for six elements, differences between mean shifts were 0.32 V off, where 0.25 was allowed and predicting no change gives 0.44. That supports a large change's direction, and not its size. The other quantities are unchecked. No measured shift was compared for Cs. No measured shift was compared for Ga.", "limits": "There is no silicon channel, gate metal or fixed charge, and the layer was put at the interface by hand. The potentials have no explicit long-range electrostatics. PET-MAD's energies favour large dipoles more than r²SCAN's do, so it probably exaggerates differences between layers. The slab's free faces can set its gap. The melt's height is fixed by an assumed volume for each oxide, which the added thickness mostly repeats.", "note": "This is one small glass. Its step scatters from glass to glass by 0.6 to 1.2 V, depending on the layer, so only the mean of many is a prediction. A state's shares are as the DFT code divides it among the atoms, and another division would give other shares.", "zero_of_the_shifts": "The blank only adds HfO₂ to HfO₂, which should shift nothing, yet its vacuum step lies 0.26 ± 0.05 V from that of the stack with no layer, for an unknown cause. So the zero of these shifts is unsure by about that much, and those from the blank were mostly more negative than the measured ones.", "threshold_shift_of_all_cells_V": {"mean": -1.679, "standard_error": 0.126, "cells": 123, "mean_from_the_stack_with_no_layer": -1.419}, "r2SCAN": {"vacuum_step_hafnia_less_silica_eV": 0.416, "slab_gap_eV": 2.866, "highest_filled_state_shares": {"O": 0.92, "Si": 0.0, "Hf": 0.0, "Cs": 0.04, "Ga": 0.04}, "lowest_empty_state_shares": {"O": 0.65, "Si": 0.33, "Hf": 0.0, "Cs": 0.01, "Ga": 0.0}, "threshold_shift_V": -1.834, "largest_force_left_eV_per_angstrom": 0.093, "dopants": {"Cs": {"effective_coordination_number": 6.33, "oxygen_bond_angstrom": 3.216, "share_of_its_oxygens_on_Si": 0.76, "share_of_its_oxygens_on_Hf": 0.26}, "Ga": {"effective_coordination_number": 3.8, "oxygen_bond_angstrom": 1.843, "share_of_its_oxygens_on_Si": 0.5, "share_of_its_oxygens_on_Hf": 0.38}}, "Si_O_Si_bridges": 44, "oxygens_on_one_Si": 8, "O_O_bonds": 0}, "structure_from_the_learned_potentials": {"cell_angstrom": [10.5, 10.5, 30.0], "elements": "O O O O O O Si O O O O O Si Si O O Si O O Si O O Si Si O O O Si O Si Si O O O O O Si O O O Si O O Si Si Si O Si Si Si Si Si O O Si Si O O O O O Si O O Si O O O O O O O Hf O Hf Hf O Hf Hf Hf O Hf O O O O O O O Hf Hf O Hf Hf O O O O Hf O O O Hf O O O O Hf O O O O O Hf O O O Hf Hf Hf O Hf O O O Hf Hf O O O O O O O O O O Hf Hf O O O Hf O O Cs O Cs O Ga O Cs O Ga Cs O Cs Cs", "tags": "11011101000011110100001111110101011001101010001011111001111110011000000121112121222212212121211121221121211211122111211112222122112212222121112211111111111111", "positions_angstrom": [[8.613, 0.728, 11.353], [2.939, 2.997, 11.462], [5.738, 10.232, 6.234], [6.402, 6.64, 13.209], [3.717, 6.667, 13.533], [4.721, 2.483, 9.494], [6.43, 6.566, 7.463], [2.047, 7.903, 11.786], [1.25, 0.537, 7.348], [0.655, 1.933, 5.227], [3.642, 8.702, 6.673], [6.142, 5.999, 8.984], [6.294, 3.232, 13.117], [4.656, 6.106, 9.7], [10.063, 1.341, 9.011], [2.678, 1.047, 13.255], [0.728, 7.141, 7.864], [2.214, 2.372, 9.21], [9.621, 7.134, 5.317], [8.644, 1.46, 8.202], [10.139, 5.967, 7.621], [3.02, 0.403, 5.555], [4.976, 5.977, 12.767], [10.167, 0.193, 11.75], [0.04, 4.496, 12.982], [6.059, 0.414, 10.218], [10.161, 6.869, 11.761], [2.349, 7.583, 13.373], [0.461, 9.756, 5.122], [7.506, 5.727, 14.032], [0.999, 1.764, 8.384], [3.651, 4.817, 9.53], [2.16, 6.698, 7.211], [0.895, 7.322, 9.46], [6.693, 2.588, 11.637], [4.944, 6.432, 6.748], [1.363, 0.512, 5.731], [7.736, 2.236, 9.298], [10.388, 10.408, 13.316], [7.773, 0.113, 7.976], [4.581, 0.861, 9.603], [8.379, 9.39, 5.805], [6.828, 5.646, 15.466], [7.14, 9.61, 6.862], [4.124, 10.233, 6.612], [3.674, 7.267, 7.383], [5.065, 4.371, 12.924], [10.28, 2.947, 6.212], [0.632, 7.892, 10.965], [10.345, 6.017, 13.196], [2.448, 1.436, 11.735], [7.288, 1.454, 10.68], [6.943, 3.282, 16.67], [0.056, 8.493, 7.268], [9.87, 8.713, 5.815], [3.38, 3.275, 9.928], [10.429, 9.344, 10.853], [2.573, 8.924, 14.205], [7.587, 4.237, 13.384], [1.068, 6.794, 13.989], [5.963, 2.104, 14.135], [9.252, 5.818, 6.265], [8.962, 2.128, 6.75], [4.832, 6.435, 11.229], [6.896, 4.89, 16.927], [9.746, 4.379, 5.621], [3.961, 7.389, 8.979], [6.796, 8.162, 7.526], [7.65, 5.815, 6.67], [4.055, 0.388, 8.106], [0.745, 3.134, 7.528], [3.466, 0.508, 10.752], [5.154, 6.663, 23.348], [8.684, 4.185, 20.981], [4.896, 0.573, 19.322], [8.684, 5.61, 19.438], [5.153, 2.779, 24.821], [6.904, 8.16, 20.788], [3.404, 4.075, 24.451], [1.645, 0.435, 19.583], [1.654, 2.779, 24.824], [6.905, 9.326, 24.449], [10.404, 0.296, 23.063], [6.904, 2.825, 22.867], [8.392, 0.596, 17.371], [5.156, 8.031, 24.819], [5.154, 10.471, 24.873], [1.656, 1.663, 21.222], [3.402, 2.824, 22.866], [1.651, 5.665, 19.668], [3.404, 9.325, 24.449], [1.648, 9.451, 20.994], [6.902, 4.075, 24.451], [10.414, 3.12, 20.763], [3.278, 9.766, 19.1], [10.497, 4.517, 19.215], [3.404, 0.297, 23.059], [6.908, 4.405, 19.324], [8.652, 6.661, 23.349], [10.407, 8.075, 22.863], [3.269, 1.8, 19.19], [8.712, 1.664, 21.152], [10.404, 9.323, 24.45], [0.028, 1.8, 19.202], [3.405, 5.548, 23.062], [6.889, 1.566, 19.281], [5.08, 1.657, 21.158], [1.654, 6.661, 23.347], [1.652, 4.235, 21.124], [10.463, 7.001, 19.202], [5.443, 5.389, 17.493], [8.654, 8.03, 24.82], [8.654, 10.472, 24.878], [6.913, 3.023, 20.766], [3.309, 4.51, 19.22], [1.656, 6.958, 21.215], [10.405, 2.823, 22.869], [8.9, 0.579, 19.296], [10.368, 8.343, 20.661], [3.384, 3.114, 20.766], [0.016, 9.771, 19.102], [5.155, 1.412, 23.348], [3.405, 8.074, 22.864], [1.654, 5.221, 24.874], [5.154, 5.221, 24.876], [5.138, 5.592, 19.476], [1.654, 1.411, 23.351], [8.655, 2.78, 24.824], [6.882, 6.956, 19.266], [5.128, 4.171, 20.993], [8.65, 5.221, 24.877], [6.902, 5.547, 23.061], [1.332, 0.548, 15.992], [6.908, 8.076, 22.863], [1.654, 8.029, 24.818], [6.906, 0.299, 23.061], [1.655, 10.47, 24.876], [3.424, 8.339, 20.67], [10.403, 4.075, 24.453], [5.36, 0.592, 17.375], [5.099, 6.949, 21.211], [5.341, 9.412, 20.446], [8.656, 1.412, 23.352], [10.402, 5.547, 23.063], [8.704, 6.954, 21.198], [3.633, 2.773, 15.882], [8.962, 6.419, 14.033], [9.893, 8.547, 16.316], [0.87, 1.244, 11.31], [6.875, 1.596, 17.258], [3.352, 6.993, 19.208], [9.468, 4.386, 10.36], [8.337, 5.434, 17.471], [1.534, 0.019, 14.336], [4.334, 8.182, 16.604], [8.453, 9.422, 20.44], [9.829, 2.724, 15.36], [5.372, 9.961, 13.197]]}, "structure_after_r2SCAN": {"cell_angstrom": [10.5, 10.5, 30.0], "elements": "O O O O O O Si O O O O O Si Si O O Si O O Si O O Si Si O O O Si O Si Si O O O O O Si O O O Si O O Si Si Si O Si Si Si Si Si O O Si Si O O O O O Si O O Si O O O O O O O Hf O Hf Hf O Hf Hf Hf O Hf O O O O O O O Hf Hf O Hf Hf O O O O Hf O O O Hf O O O O Hf O O O O O Hf O O O Hf Hf Hf O Hf O O O Hf Hf O O O O O O O O O O Hf Hf O O O Hf O O Cs O Cs O Ga O Cs O Ga Cs O Cs Cs", "tags": "11011101000011110100001111110101011001101010001011111001111110011000000121112121222212212121211121221121211211122111211112222122112212222121112211111111111111", "positions_angstrom": [[8.624, 0.727, 11.342], [2.883, 2.976, 11.455], [5.738, 10.232, 6.234], [6.277, 6.655, 13.357], [3.586, 6.58, 13.494], [4.717, 2.49, 9.505], [6.43, 6.566, 7.463], [1.982, 7.892, 11.793], [1.25, 0.537, 7.348], [0.655, 1.933, 5.227], [3.642, 8.702, 6.673], [6.142, 5.999, 8.984], [6.265, 3.272, 13.156], [4.671, 6.125, 9.726], [10.068, 1.317, 8.994], [2.642, 1.046, 13.26], [0.728, 7.141, 7.864], [2.221, 2.386, 9.189], [9.621, 7.134, 5.317], [8.644, 1.46, 8.202], [10.139, 5.967, 7.621], [3.02, 0.403, 5.555], [4.914, 5.982, 12.78], [10.152, 0.136, 11.736], [0.0, 4.552, 13.277], [6.076, 0.455, 10.226], [10.136, 6.774, 11.786], [2.297, 7.601, 13.385], [0.461, 9.756, 5.122], [7.411, 5.796, 14.196], [0.999, 1.764, 8.384], [3.66, 4.83, 9.584], [2.16, 6.698, 7.211], [0.871, 7.294, 9.466], [6.766, 2.617, 11.698], [4.944, 6.432, 6.748], [1.363, 0.512, 5.731], [7.766, 2.262, 9.308], [10.376, 10.359, 13.295], [7.773, 0.113, 7.976], [4.594, 0.867, 9.608], [8.379, 9.39, 5.805], [6.826, 5.788, 15.671], [7.14, 9.61, 6.862], [4.124, 10.233, 6.612], [3.674, 7.267, 7.383], [5.035, 4.372, 12.84], [10.28, 2.947, 6.212], [0.571, 7.829, 10.982], [10.257, 6.085, 13.327], [2.441, 1.399, 11.735], [7.306, 1.491, 10.699], [6.786, 3.554, 16.995], [0.056, 8.493, 7.268], [9.87, 8.713, 5.815], [3.379, 3.278, 9.942], [10.342, 9.271, 10.851], [2.629, 8.95, 14.16], [7.499, 4.298, 13.557], [0.967, 6.942, 14.047], [5.876, 2.153, 14.163], [9.252, 5.818, 6.265], [8.962, 2.128, 6.75], [4.868, 6.493, 11.245], [6.796, 5.179, 17.208], [9.746, 4.379, 5.621], [3.961, 7.389, 8.979], [6.796, 8.162, 7.526], [7.65, 5.815, 6.67], [4.055, 0.388, 8.106], [0.745, 3.134, 7.528], [3.478, 0.507, 10.751], [5.016, 7.004, 23.731], [8.538, 4.521, 21.348], [4.755, 0.894, 19.725], [8.537, 5.925, 19.796], [5.015, 3.12, 25.205], [6.767, 8.473, 21.171], [3.265, 4.416, 24.835], [1.512, 0.753, 20.035], [1.516, 3.121, 25.207], [6.767, 9.667, 24.832], [10.266, 0.637, 23.446], [6.765, 3.166, 23.25], [8.274, 0.902, 17.767], [5.018, 8.372, 25.202], [5.015, 10.812, 25.257], [1.514, 2.016, 21.625], [3.264, 3.165, 23.25], [1.518, 5.984, 20.04], [3.266, 9.666, 24.832], [1.513, 9.773, 21.414], [6.763, 4.416, 24.835], [10.278, 3.453, 21.145], [3.136, 10.088, 19.509], [10.36, 4.835, 19.591], [3.266, 0.638, 23.443], [6.77, 4.709, 19.673], [8.514, 7.002, 23.733], [10.269, 8.417, 23.246], [3.128, 2.115, 19.594], [8.58, 1.996, 21.529], [10.266, 9.664, 24.834], [-0.098, 2.114, 19.594], [3.267, 5.889, 23.446], [6.76, 1.887, 19.673], [4.949, 1.996, 21.535], [1.515, 7.002, 23.73], [1.52, 4.576, 21.495], [10.32, 7.325, 19.57], [5.378, 5.758, 17.782], [8.516, 8.371, 25.204], [8.515, 10.813, 25.262], [6.772, 3.361, 21.15], [3.183, 4.837, 19.579], [1.521, 7.286, 21.581], [10.266, 3.164, 23.253], [8.776, 0.892, 19.704], [10.232, 8.652, 21.044], [3.257, 3.458, 21.144], [-0.106, 10.088, 19.501], [5.017, 1.753, 23.732], [3.267, 8.416, 23.248], [1.515, 5.562, 25.258], [5.015, 5.562, 25.259], [5.019, 5.916, 19.793], [1.516, 1.752, 23.734], [8.517, 3.122, 25.207], [6.765, 7.277, 19.634], [4.999, 4.519, 21.345], [8.512, 5.562, 25.261], [6.764, 5.888, 23.445], [1.269, 0.477, 15.978], [6.769, 8.417, 23.247], [1.515, 8.371, 25.201], [6.768, 0.64, 23.444], [1.516, 10.812, 25.26], [3.295, 8.648, 21.052], [10.265, 4.416, 24.836], [5.227, 0.906, 17.775], [4.966, 7.268, 21.571], [5.215, 9.734, 20.825], [8.518, 1.754, 23.736], [10.263, 5.889, 23.447], [8.567, 7.275, 21.573], [3.554, 2.796, 15.944], [8.851, 6.53, 14.083], [9.723, 8.78, 16.703], [0.876, 1.164, 11.267], [6.752, 1.908, 17.701], [3.22, 7.326, 19.567], [9.896, 4.086, 10.631], [8.205, 5.74, 17.81], [1.502, -0.013, 14.324], [3.932, 8.642, 16.948], [8.313, 9.738, 20.819], [9.77, 2.777, 15.676], [5.436, 9.978, 13.302]]}, "run_times": ["melt and quench of 2 cells with the learned potential PET-MAD, 64 runs (158 atoms): 3,193 to 6,081 s each on 4 vCPUs (AMD EPYC).", "r²SCAN relaxation, 125 runs (158 atoms): 126 to 1,366 s each on 16 vCPUs (AMD EPYC, Intel Xeon).", "HSE06 single point, 4 runs (158 atoms): 643 to 978 s each on 16 vCPUs (AMD EPYC, Intel Xeon)."]}